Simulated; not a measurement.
{"formula": "Co3Sn2S2", "space_group": "R-3m", "property": "orbital make-up of the electronic states", "method": {"name": "r²SCAN, with Löwdin's projections of the states", "program": "our DFT code", "known_error": "In our tests on 61 crystals, our DFT code and VASP agreed within 0.05 eV on a centre and 1 point on a share nine times in ten, but another choice of orbitals often changes a share by 10 to 60% of itself, and typically moves a centre by 0.1 eV, or by 0.3 for an early metal's d and 0.7 for a metal's p."}, "notes": ["Our DFT code projects the states on free atoms' orbitals, made orthogonal by Löwdin's method, and our own script averages over energy, so counts and shares are approximate.", "A shell's centre is the mean energy of the middle 80% of its filled states, over all its element's atoms, and its marks are the means around their 10% and 90% points. Its count includes its share of the bonds, so a formally empty shell has one too.", "Energies are from the Fermi level, and states are counted down to −12 eV, or −17 for Sn 5s, Sn 5p and S 3p. A shell may have gaps between its marks, so its centre is a mean and needn't be a level. Weight in a distant band can pull a mark far out, and the centre too.", "Densities of states are of both spins, and are converged to about 5%, except beside narrow peaks and in dips. Those at the Fermi level are averaged over about 0.1 eV, so beside a steep edge they take in its tail.", "The rest of the states lies in shells that aren't named, such as most elements' outer s, or in no orbital, as between the atoms. Most metals' empty p shells aren't projected on, so their neighbours' counts and shares take in part of that weight.", "These states are calculated without spin–orbit coupling, which would split Sn 5p.", "The remaining notes are on the crystal's structure and ground state.", "r²SCAN can give a metal moments that are too large, or that the real one lacks, and can choose the wrong order.", "r²SCAN puts the magnetic metals Cr, Fe and Co too low in energy beside many of their compounds, so this crystal's energy above the hull may be too high."], "caution": "The crystal's structure or ground state is in some doubt; see the notes after the results.", "structure": {"cell": {"a": 5.362, "c": 13.011}, "sites": [["Co", "9d", 0.5, 0, 0.5], ["Sn", "3a", 0, 0, 0], ["Sn", "3b", 0, 0, 0.5], ["S", "6c", 0, 0, 0.2804]], "relaxed_in": "r²SCAN", "starting_structure": "a measured one from the Crystallography Open Database"}, "values": {"filled_shells": {"Co 3d": {"electrons_per_atom": 8.0, "centre_eV": -1.93, "lower_mark_eV": -4.4, "upper_mark_eV": -0.7}, "Sn 5s": {"electrons_per_atom": 1.5, "centre_eV": -7.73, "lower_mark_eV": -9.4, "upper_mark_eV": -3.6}, "Sn 5p": {"electrons_per_atom": 2.5, "centre_eV": -3.89, "lower_mark_eV": -9.0, "upper_mark_eV": -1.3}, "S 3p": {"electrons_per_atom": 4.5, "centre_eV": -4.98, "lower_mark_eV": -7.7, "upper_mark_eV": -1.9}}, "states_at_the_fermi_level_per_eV_per_atom": 0.25, "mean_states_per_eV_per_atom_in_ranges_from_the_fermi_level": {"−1.5 to 0 eV": 1.19, "−0.3 to 0 eV": 0.28, "0 to 0.3 eV": 0.34, "0 to 1.5 eV": 0.44}, "shares_at_the_fermi_level_percent": {"Co 3d": 67, "S 3p": 15, "Sn 5s": 8, "Sn 5p": 7, "the rest": 3}, "states_at_the_fermi_level_per_eV_per_atom_of_its_element": {"Co 3d": 0.39, "Sn 5s": 0.068, "Sn 5p": 0.064, "S 3p": 0.13}}, "ground_state": {"method": "r²SCAN", "program": "our DFT code", "energy_above_hull_meV_per_atom": 20, "magnetic_order": "ferromagnetic", "kind_of_order_is_decided_in_this_method": false}, "notes_on_the_results": {"notes": ["Within 1.5 eV of the Fermi level the density of states, per eV and atom and averaged over about 0.1 eV, is highest (2.12) at −1.35 eV. It stays above half of that from −1.53 to −0.58 eV. Within 1.5 eV of the Fermi level it is lowest (0.24) at −0.05 eV.", "The remaining notes are on the crystal's structure and ground state.", "The magnetic order is undecided, since the lowest states are too close to rank with confidence."]}, "run_times": {"this_property": ["Our DFT code, r²SCAN single point with density of states (7 atoms, 8×8×8 k-mesh, 15×15×15 k-mesh for the density of states, spin-polarised): 23 s on 16 vCPUs (AMD EPYC)."]}}